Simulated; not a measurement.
{"title": "A matched pair for the selective deposition of Mo: MoO₂Cl₂, with no inhibitor, on Cl-covered Cu and on HfO₂", "precursor": "MoO₂Cl₂ [dichlorodioxomolybdenum]", "co-reactant": "H₂ [hydrogen]", "series": ["Selective deposition: MoO₂Cl₂ [dichlorodioxomolybdenum], with no inhibitor, on two surfaces. The first is each member in turn, and the second is amorphous HfO₂ with 6.7 OH per nm²"], "method": "Plane-wave PAW DFT, on periodic slabs. Learned potentials quenched any glass and proposed the poses and paths, and r²SCAN+rVV10 refined the lowest, so it gives the structures, bond lengths and charges. The other functionals' energies are single points on those structures, with hybrids only where the slab has a gap. A lower pose or path may exist, and only a few sorts of first reaction were searched.", "known_errors": "Such calculations failed our test of whether they predict a measured selectivity. A kinetic rule, which we fixed beforehand, turned their energies into a call of growth on one surface, on the other, or with no selectivity. It was right for 22 of 50 published cases (44%), where always saying “no selectivity” is right for 25. Of the 25 selective cases it got 6 and had 3 backwards, and it called 9 of the other 25 selective. Where all the functionals agreed it was right for 19 of 38. On 24 further cases it got 11, as does that same guess. This tests the slabs, the energies and that rule together, and says nothing of any one energy's accuracy. The simpler comparisons of rates that are given here weren't tested themselves, and neither they nor the methods' agreement should be read as a forecast of whether or where a film grows. Each surface is one small, ideal patch, which is taken to stay as it is. A rate is that of the most reactive site that was found, however scarce, so a face with few such sites can seem as reactive as one with many. Steps, grain boundaries, dirt, later reactions, the precursor's decomposition in the gas and the growth of nuclei are left out, so a ratio of first steps' rates isn't a film's selectivity. This method's transition states missed our check against measurements: r²SCAN+rVV10 put 18 of 19, mostly of small molecules on silicon and metals, lower against the gas than experiments do, and was off by 0.38 eV on average (76% of their mean size, or 3.7 decades in a rate at 250 °C), and rev-vdW-DF2 by 0.30 eV (59%). A second check judged r²SCAN+rVV10's mean errors by pass marks that we fixed beforehand. Its measurements are mostly of small molecules, and its desorptions mostly of weakly bound ones, near 200 K. The 55 free-energy barriers to desorption from metals were 22% off, mostly too high, which passes, but is no better than guessing one value for all (rev-vdW-DF2 was 30% off, mostly too low, and misses). Without Au and Ag r²SCAN+rVV10's error is 32%, which would miss. The 31 on bare oxides and graphite were 18% off, which passes (rev-vdW-DF2 was 29% off, and misses). The 20 prefactors of desorption were 1.5 decades off, mostly too high, which only just passes, but is no better than guessing one value for all. The 16 free-energy barriers to a first reaction on metals were 26% off, mostly too low, which misses (rev-vdW-DF2 was 26% off, mostly too low, and misses). The 14 free-energy barriers to a layer's decomposition on metals were 51% off, mostly too high, which misses, and is no better than guessing one value for all (rev-vdW-DF2 was 50% off, and misses). The worst was four times too high, in a perfect layer that left its fragments no free site, and 3 more layers gave no value. The 10 chances that a precursor reacts at a collision were 4.2 decades off, too high in 8, which misses, and is no better than guessing one value for all (rev-vdW-DF2 was 4.0 decades off, too high in 8, and misses). About half of those references are our estimates from the dose that saturates a face, whereas the calculation is for its best site. The 12 chances that H₂ or CH₄ reacts at a collision with a metal were 1.6 decades off, too high in 12, which passes (rev-vdW-DF2 was 1.0 decades off, too high in 10, and passes). The 43 full layers' densities were 27% off, which misses. On metals the outcome was right for 42 of 43 molecules that react on heating, and 18 of 27 that leave whole, which misses. Another 5 of its slowest cases hadn't ended. No rate was checked for a precursor of Mo, Ru or Hf, on a native oxide, or for any precursor on a layer.", "definitions": "Energies are electronic ones, in eV, with no zero-point term. A binding energy, a top and a reaction energy count from the surface and the molecule apart, and are negative where they lie lower. A reaction's top is its highest saddle, or what stands in for one, and its products may lie higher still. Its barrier is that top above the whole molecule's bound state, as it's given. No barrier was searched between that state and the gas or a path's start, so the desorption barrier is taken as the binding's size. A reaction's values are those of the site where its path was followed, and its product may lie lower at another. A table of the fastest reaction's rates takes each method's own fastest at each temperature. A star marks what is bound to the surface, and ·H a molecule or ligand that has taken up a hydrogen.", "rates": {"about": "Rates are by transition-state theory, from each named method's energies on r²SCAN+rVV10's structures, with a value for each temperature. The spread is the range of the methods' logarithms. rev-vdW-DF2 and optB88-vdW are close kin, so their agreement shows little. Gases are ideal, with their translation, rigid rotation, symmetry number and spin. Calculated vibrations are r²SCAN+rVV10's harmonic ones, of the whole molecule and of the surface's light atoms that it engages. A small imaginary one counts as real, and any under 50 cm⁻¹ is raised to that. Estimated vibrations come from a rule of ours, which turns a gas's rigid motions into soft vibrations and is fitted to calculated ones, so their prefactors are only typical ones. On 919 calculated states, most of them outside that fit, it misses the free energy's thermal part by 12% on average (about 13-fold in a rate at 280 °C), and by far more with bulky ligands, so it's shifted to match a like calculated state where there is one. Where H₂ meets a precursor's fragment, the estimate for a top or an added product is instead the median of the like calculated ones, which misses those by 7% on average. Every site is taken to cover 0.2 nm², to match the calculated one, to ignore its neighbours and to trap each molecule that strikes it while it's empty. Desorption follows from that by detailed balance. “At once” marks a constant over kT/h, about 10¹³ s⁻¹, where this theory fails and no spread is given. A reaction's rate is how fast an unreacted site is converted for good, if that were its only reaction. A product can fall back until its by-product leaves, or until a further step uses it up, which is assumed to take a second. Only the time that a site spends unreacted is counted, so a rate can exceed that step's. An H atom that splits off an arriving molecule on a metal is assumed not to return. The rate includes the wait for a molecule, so it can't exceed the collisions, and methods that all reach that limit may still differ on the barrier. Tunnelling, other conformers and a weakly bound molecule's free gliding are left out, so the spread isn't the whole error. These are single steps on an ideal face, and not rates of growth.", "celsius": [250, 400, 550], "pressures_Pa": {"precursor": 10, "co-reactant": 100}}, "surfaces": {"Cl-covered Cu": {"is": "Cu(100), with half a layer of Cl in fourfold hollows (c(2×2))", "work_function_eV": {"r²SCAN+rVV10": 5.36}}, "HfO₂": {"is": "amorphous HfO₂ with 6.7 OH per nm²", "note": "This is one patch of 1.2 nm² of one glass, whose sites differ from each other and from other patches'.", "slab's_band_edges_from_the_vacuum_eV": {"r²SCAN+rVV10": {"highest_filled": -5.69, "lowest_empty": -1.4}, "HSE06-D3(BJ)": {"highest_filled": -6.39, "lowest_empty": -1.07}}}}, "precursor_on_the_clean_surfaces": {"Cl-covered Cu": {"cell": "1.01 nm², 72 atoms before the gas, 4×4 k-points and 540 eV", "whole_molecule": {"held_by": "no bond or hydrogen bond, going by distances", "shortest_distances_Å": {"its Mo to the face's Cl": 3.42}, "bader_charge_of_the_bound_molecule_e": -0.01, "binding_energy_eV": {"r²SCAN+rVV10": -0.43, "rev-vdW-DF2": -0.34, "optB88-vdW": -0.49, "spread": "0.15 eV (35%)"}, "vibrations": "calculated", "desorption": {"log10_rate_constant_per_second": {"r²SCAN+rVV10": ["at once", "at once", "at once"], "rev-vdW-DF2": ["at once", "at once", "at once"], "optB88-vdW": [12.7, "at once", "at once"]}}}, "fastest_reaction_by_r²SCAN+rVV10_at_400_C": {"equation": "MoO₂Cl₂ → MoO₂Cl₂, which only trades Cl with the face, and is left with no bond to it", "doubts": ["Some of these results are doubtful; see the notes after them."], "sort": "scission of its Mo–Cl bond", "lengths_at_its_top_Å": {"Mo–Cl, parting": 3.01}, "bader_charge_of_the_gas's_atoms_at_its_end_e": -0.09, "barrier_eV": {"r²SCAN+rVV10": 0.62, "rev-vdW-DF2": 0.68, "optB88-vdW": 0.65, "spread": "0.06 eV (10%)"}, "reaction_energy_eV": {"r²SCAN+rVV10": -0.43, "rev-vdW-DF2": -0.34, "optB88-vdW": -0.48, "spread": "0.14 eV (33%)"}, "vibrations": "calculated", "log10_prefactor_per_second_at_400_C": 11.5, "notes_on_the_results": {"doubts": ["By r²SCAN+rVV10 at 400 °C its product mostly falls back, so its rate rests on the assumed further step, and would be higher if that is quicker.", "One of its bonds parts where no saddle was located, so its saddle is that of another stage.", "Its saddle is very loose, or another motion's.", "Its product is a neutral MoO₂Cl₂ with no bond to the face, which could desorb. That wasn't calculated, so its rate isn't that of anything's staying, and leaves out any escape before that product falls back."]}}, "other_reactions": [{"equation": "Cl* + MoO₂Cl₂ → MoO₂Cl₃*, bound by one of its O in the place of that Cl", "doubts": ["Some of these results are doubtful; see the notes after them."], "r²SCAN+rVV10": {"reaction_energy_eV": 0.37}, "notes_on_the_results": {"doubts": ["At 400 °C its product mostly falls back.", "Its product is only a shoulder just past the saddle, and no settled form of it was found.", "One of its bonds parts where no saddle was located, so its saddle is that of another stage.", "Its saddle is very loose, or another motion's."]}}, {"equation": "MoO₂Cl₂ → MoOCl₂* + O*", "r²SCAN+rVV10": {"reaction_energy_eV": 1.37}, "notes_on_the_results": {"doubts": ["At 400 °C its product mostly falls back."]}}]}, "HfO₂": {"cell": "1.19 nm², 105 atoms before the gas, 1×1 k-points and 540 eV", "doubts": ["Some of these results are doubtful; see the notes after them."], "whole_molecule": {"held_by": "2 bonds between its Mo and the face's O, 1 bond between its O and the face's Hf, 1 hydrogen bond between its Cl and the face's H and 1 hydrogen bond between its O and the face's H", "shortest_distances_Å": {"its Mo to the face's O": 2.07, "its O to the face's Hf": 2.21, "its Cl to the face's H": 2.14}, "its_most_stretched_bond": "Mo–Cl, by 9%", "bader_charge_of_the_bound_molecule_e": -0.22, "binding_energy_eV": {"r²SCAN+rVV10": -1.92, "rev-vdW-DF2": -1.5, "optB88-vdW": -1.7, "HSE06-D3(BJ)": -1.88, "ωB97M-V": -1.86, "spread": "0.42 eV (22%)"}, "vibrations": "calculated", "desorption": {"log10_prefactor_per_second_at_400_C": 18.1, "log10_rate_constant_per_second": {"r²SCAN+rVV10": [0.8, 4.7, 7.1], "rev-vdW-DF2": [4.8, 7.8, 9.7], "optB88-vdW": [3.0, 6.4, 8.5], "HSE06-D3(BJ)": [1.3, 5.0, 7.4], "ωB97M-V": [1.4, 5.1, 7.5], "spread": [4.0, 3.1, 2.6]}}}, "fastest_reaction_by_r²SCAN+rVV10_at_400_C": {"equation": "O–H* + MoO₂Cl₂ → O–MoO₂Cl* + HCl", "doubts": ["Some of these results are doubtful; see the notes after them."], "sort": "exchange of its Cl with the face's O–H", "lengths_at_its_top_Å": {"O–H, parting": 1.37, "H–Cl, forming": 1.44, "Mo–O, forming": 1.89}, "barrier_eV": {"r²SCAN+rVV10": 0.59, "rev-vdW-DF2": 0.48, "optB88-vdW": 0.54, "HSE06-D3(BJ)": 0.46, "ωB97M-V": 0.71, "spread": "0.25 eV (42%)"}, "reaction_energy_with_the_by_product_in_the_gas_eV": {"r²SCAN+rVV10": -1.02, "rev-vdW-DF2": -0.77, "optB88-vdW": -0.89, "HSE06-D3(BJ)": -1.1, "ωB97M-V": -1.01, "spread": "0.33 eV (32%)"}, "the_same_with_the_product_settled_to_a_lower_form_which_the_rates_do_not_use_eV": {"r²SCAN+rVV10": -1.22, "rev-vdW-DF2": -0.93, "optB88-vdW": -1.05, "HSE06-D3(BJ)": -1.31, "ωB97M-V": -1.21, "spread": "0.38 eV (31%)"}, "desorption_barrier_of_the_by_product_eV": {"r²SCAN+rVV10": 0.36, "rev-vdW-DF2": 0.33, "optB88-vdW": 0.36, "HSE06-D3(BJ)": 0.38, "ωB97M-V": 0.28, "spread": "0.10 eV (28%)"}, "vibrations": "calculated", "log10_prefactor_per_second_at_400_C": 12.4, "notes_on_the_results": {"doubts": ["An approximate top stands in for its transition state, so its rate is rough.", "Its top is a saddle that a separate search of ours found, and wasn't converged again here."]}}, "other_reactions": [{"equation": "MoO₂Cl₂ → MoO₂Cl* + Cl*", "doubts": ["Some of these results are doubtful; see the notes after them."], "r²SCAN+rVV10": {"reaction_energy_eV": -1.87}, "notes_on_the_results": {"doubts": ["At 400 °C its product mostly falls back.", "One of its bonds parts where no saddle was located, so its saddle is that of another stage.", "Its saddle is very loose, or another motion's."]}}, {"equation": "O–H* + MoO₂Cl₂ → O–MoOCl₂(OH)*", "doubts": ["Some of these results are doubtful; see the notes after them."], "r²SCAN+rVV10": {"reaction_energy_eV": -1.96}, "notes_on_the_results": {"doubts": ["At 400 °C its product mostly falls back.", "Its reaction energy is that of a lower form of the product, to which no way was calculated."]}}], "notes_on_the_results": {"doubts": ["D3's coefficients for Mo switch near these structures, by a step of about 0.09 eV for each such atom, so HSE06-D3(BJ)'s values are less sure."]}}}, "co_reactant_on_the_clean_surface": {"Cl-covered Cu": {"cell": "1.01 nm², 72 atoms before the gas, 4×4 k-points and 510 eV", "whole_molecule": {"held_by": "no bond or hydrogen bond, going by distances", "shortest_distances_Å": {"its H to the face's Cl": 3.23}, "bader_charge_of_the_bound_molecule_e": 0.0, "binding_energy_eV": {"r²SCAN+rVV10": -0.04, "rev-vdW-DF2": -0.05, "optB88-vdW": -0.07, "spread": "0.03 eV"}, "vibrations": "calculated", "desorption": {"log10_prefactor_per_second_at_400_C": 11.3, "log10_rate_constant_per_second": {"r²SCAN+rVV10": [12.0, 11.9, 11.7], "rev-vdW-DF2": [11.9, 11.8, 11.7], "optB88-vdW": [11.8, 11.7, 11.6], "spread": [0.2, 0.2, 0.1]}}}, "fastest_reaction_by_r²SCAN+rVV10_at_400_C": {"equation": "Cl* + H₂ → H* + HCl", "sort": "condensation of its H–H with the face's Cl", "lengths_at_its_top_Å": {"H–H, parting": 1.17, "H–Cl, forming": 1.44, "H–Cu, forming": 1.67}, "barrier_eV": {"r²SCAN+rVV10": 1.37, "rev-vdW-DF2": 1.36, "optB88-vdW": 1.43, "spread": "0.07 eV (5%)"}, "top_eV": {"r²SCAN+rVV10": 1.32, "rev-vdW-DF2": 1.31, "optB88-vdW": 1.36, "spread": "0.05 eV (4%)"}, "reaction_energy_with_the_by_product_in_the_gas_eV": {"r²SCAN+rVV10": 1.08, "rev-vdW-DF2": 0.94, "optB88-vdW": 1.01, "spread": "0.14 eV (13%)"}, "desorption_barrier_of_the_by_product_eV": {"r²SCAN+rVV10": 0.18, "rev-vdW-DF2": 0.15, "optB88-vdW": 0.2, "spread": "0.05 eV (28%)"}, "vibrations": "calculated", "log10_prefactor_per_second_at_400_C": 8.9}, "log10_rate_of_the_fastest_reaction_per_site_per_second": {"r²SCAN+rVV10": [-9.1, -6.3, -4.5], "rev-vdW-DF2": [-8.9, -6.2, -4.4], "optB88-vdW": [-9.4, -6.5, -4.7], "spread": [0.5, 0.3, 0.3]}, "other_reactions": [{"equation": "H₂ → H* + H*, on the face's metal atoms", "doubts": ["Some of these results are doubtful; see the notes after them."], "r²SCAN+rVV10": {"top_eV": 1.57, "reaction_energy_eV": 0.03}, "notes_on_the_results": {"doubts": ["Its reaction energy is that of a lower form of the product, to which no way was calculated."]}}]}}, "co_reactant_on_what_the_precursor_leaves_at_250_C": {"HfO₂": {"the_fragment": "It's the product of O–H* + MoO₂Cl₂ → O–MoO₂Cl* + HCl. The fragment is taken as given. By r²SCAN+rVV10 at 250 °C and 10 Pa it forms at 10^4.2 s⁻¹ for each site. That first reaction has doubts of its own. An atom that is called the face's may be the fragment's.", "cell": "1.19 nm², 108 atoms before the gas, 1×1 k-points and 540 eV", "doubts": ["Some of these results are doubtful; see the notes after them."], "whole_molecule": {"held_by": "no bond or hydrogen bond, going by distances", "shortest_distances_Å": {"its H to the face's Hf": 3.26}, "bader_charge_of_the_bound_molecule_e": 0.0, "binding_energy_eV": {"r²SCAN+rVV10": -0.11, "rev-vdW-DF2": -0.09, "optB88-vdW": -0.12, "HSE06-D3(BJ)": -0.13, "ωB97M-V": -0.13, "spread": "0.04 eV (36%)"}, "vibrations": "calculated", "desorption": {"log10_prefactor_per_second_at_400_C": 12.9, "log10_rate_constant_per_second": {"r²SCAN+rVV10": [12.9, 12.9, 12.9], "rev-vdW-DF2": ["at once", 13.1, 13.0], "optB88-vdW": [12.8, 12.9, 12.8], "HSE06-D3(BJ)": [12.7, 12.8, 12.8], "ωB97M-V": [12.7, 12.8, 12.8], "spread": [null, 0.3, 0.2]}}}, "fastest_reaction_by_r²SCAN+rVV10_at_400_C": {"equation": "MoO₂Cl* + H₂ → MoHO₂* + HCl", "sort": "transfer of its hydrogen to the fragment's Cl", "lengths_at_its_top_Å": {"H–H, parting": 0.98, "H–Cl, forming": 1.57, "Mo–H, forming": 1.86}, "barrier_eV": {"r²SCAN+rVV10": 1.25, "rev-vdW-DF2": 1.19, "optB88-vdW": 1.25, "HSE06-D3(BJ)": 1.26, "ωB97M-V": 1.45, "spread": "0.26 eV (21%)"}, "top_eV": {"r²SCAN+rVV10": 1.14, "rev-vdW-DF2": 1.1, "optB88-vdW": 1.13, "HSE06-D3(BJ)": 1.13, "ωB97M-V": 1.32, "spread": "0.22 eV (19%)"}, "reaction_energy_with_the_by_product_in_the_gas_eV": {"r²SCAN+rVV10": 1.45, "rev-vdW-DF2": 1.33, "optB88-vdW": 1.4, "HSE06-D3(BJ)": 1.32, "ωB97M-V": 1.21, "spread": "0.24 eV (17%)"}, "desorption_barrier_of_the_by_product_eV": {"r²SCAN+rVV10": 0.41, "rev-vdW-DF2": 0.37, "optB88-vdW": 0.4, "HSE06-D3(BJ)": 0.39, "ωB97M-V": 0.15, "spread": "0.26 eV (63%)"}, "vibrations": "calculated", "log10_prefactor_per_second_at_400_C": 10.5}, "log10_rate_of_the_fastest_reaction_per_site_per_second": {"r²SCAN+rVV10": [-7.9, -5.2, -3.6], "rev-vdW-DF2": [-7.3, -4.9, -3.4], "optB88-vdW": [-7.6, -5.1, -3.5], "HSE06-D3(BJ)": [-7.6, -5.1, -3.5], "ωB97M-V": [-9.5, -6.6, -4.7], "spread": [2.2, 1.7, 1.3]}, "other_reactions": [{"equation": "MoO₂Cl* + H₂ → MoHOCl(OH)*", "r²SCAN+rVV10": {"top_eV": 1.35, "reaction_energy_eV": 0.51}, "notes_on_the_results": {"doubts": ["At 400 °C its product mostly falls back."]}}], "notes_on_the_results": {"doubts": ["D3's coefficients for Mo switch near these structures, by a step of about 0.09 eV for each such atom, so HSE06-D3(BJ)'s values are less sure."]}}}, "comparison": {"about": "These are calculated steps on ideal slabs, and no forecast of whether or where a film grows, even where the methods agree. A rule that we built on such steps called 22 of 50 published cases of selective deposition rightly (44%), where always saying “no selectivity” gets 25. What follows comes from the same states as the rates above. The precursor's uptake is how often an empty site gains it for at least a second. Where the bound molecule stays that long, every collision is assumed to count, less any that a calculated saddle before that state turns back. Otherwise it's the collisions times the chance of its likeliest reaction that leaves its central atom there. It has a range where a product can fall back or carry that atom off, or where the whole molecule, if it ignored its neighbours, would fill most sites but leaves within a second, as the further step that uses that state up takes a second or no time. Where r²SCAN+rVV10 has a by-product leave within that second, its calculated exit is the further step, and gives no range.", "log10_of_the_precursor's_uptake_on_Cl-covered Cu_over_that_on_HfO₂": {"r²SCAN+rVV10": ["-21.0 to -9.5", "-19.9 to -8.4", "-19.2 to -7.7"], "rev-vdW-DF2": ["-22.3 to -10.8", "-20.9 to -9.4", "-19.9 to -8.4"], "optB88-vdW": ["-20.6 to -9.1", "-19.6 to -8.1", "-18.9 to -7.4"], "spread": [1.7, 1.3, 1.0]}, "at_400_C": "By r²SCAN+rVV10, on Cl-covered Cu the precursor is taken up by reacting (Cl* + MoO₂Cl₂ → MoO₂Cl₃*, bound by one of its O in the place of that Cl), at under 10^-10 s⁻¹, or at about 10^-4 s⁻¹ if that product, which can fall back, is used up at once. On Cl-covered Cu part of that reaction's way has no calculated top, so the rate may be too high. On Cl-covered Cu that reaction may have an easier way than the one that is given, so the rate may be too low. On HfO₂ the precursor is taken up by reacting (O–H* + MoO₂Cl₂ → O–MoO₂Cl* + HCl), at very roughly 10^4 s⁻¹. On HfO₂ the top is approximate, so the rate is rough. Its calculated uptake is at least tenfold faster on HfO₂ by all 3 methods."}}